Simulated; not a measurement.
{"material": "amorphous SiO₂/largely crystalline HfO₂ with an oxide layer of 50% Gd and 50% La", "family": "dipole layers between amorphous silica and largely crystalline hafnia", "design": {"dopant": "La", "codopant": "Gd", "share": 50}, "added_cations_1e14_per_cm2": {"Gd": 3.63, "La": 3.63}, "method": "Learned potentials made this structure. NEP89 quenched the two films, and PET-MAD relaxed them, and then, with every mass set to 25 u, melted the middle of the stack at 5000 K, held it at 3200 K for 4.5 ps, cooled it to 1400 K in 9 ps and then to 100 K, and relaxed it. r²SCAN in VASP at 420 eV (PAW, Γ point, dipole correction) then relaxed it for up to 12 steps, towards 0.12 eV/Å. Atoms tagged 0 stayed where the potentials put them, and those tagged 2 moved as one body. A threshold shift is the vacuum step of a blank, which is the same stack with a layer of HfO₂, less this stack's. The learned potential is poor for open 4f shells, so it melted Y in place of Gd, and only the DFT relaxation tells the two apart. There Gd is trivalent, with its 4f electrons held in the core, so their levels are left out of the gap. Our DFT code has no PAW file of Eu, Gd or Yb with 4f in the core, so VASP calculated these cells. The undoped ones are our DFT code's.", "check_against_measurements": "This method missed its check: for six elements, differences between mean shifts were 0.32 V off, where 0.25 was allowed and predicting no change gives 0.44. That supports a large change's direction, and not its size. The other quantities are unchecked. Measured with Gd alone, in other stacks: about −0.35 V from a cap of unknown dose, though +0.11 V without the gate's silicon overlayer (Caraveo-Frescas et al., Applied Physics Letters, 2012).", "limits": "There is no silicon channel, gate metal or fixed charge, and the layer was put at the interface by hand. The potentials have no explicit long-range electrostatics. PET-MAD's energies favour large dipoles more than r²SCAN's do, so it probably exaggerates differences between layers. The slab's free faces can set its gap. The melt's height is fixed by an assumed volume for each oxide, which the added thickness mostly repeats.", "note": "This is one small glass. Its step scatters from glass to glass by 0.6 to 1.2 V, depending on the layer, so only the mean of many is a prediction. A state's shares are of its weight inside VASP's PAW spheres, and another division would give other shares.", "zero_of_the_shifts": "The blank only adds HfO₂ to HfO₂, which should shift nothing, yet its vacuum step lies 0.26 ± 0.05 V from that of the stack with no layer, for an unknown cause. So the zero of these shifts is unsure by about that much, and those from the blank were mostly more negative than the measured ones.", "threshold_shift_of_all_cells_V": {"mean": -0.617, "standard_error": 0.077, "cells": 128, "mean_from_the_stack_with_no_layer": -0.352}, "r2SCAN": {"vacuum_step_hafnia_less_silica_eV": -0.495, "slab_gap_eV": 3.89, "highest_filled_state_shares": {"O": 0.92, "Si": 0.0, "Hf": 0.04, "La": 0.01, "Gd": 0.04}, "lowest_empty_state_shares": {"O": 0.22, "Si": 0.03, "Hf": 0.25, "La": 0.44, "Gd": 0.07}, "threshold_shift_V": -1.144, "largest_force_left_eV_per_angstrom": 0.236, "dopants": {"Gd": {"effective_coordination_number": 5.6, "oxygen_bond_angstrom": 2.311, "share_of_its_oxygens_on_Si": 0.1, "share_of_its_oxygens_on_Hf": 0.8}, "La": {"effective_coordination_number": 4.63, "oxygen_bond_angstrom": 2.39, "share_of_its_oxygens_on_Si": 0.61, "share_of_its_oxygens_on_Hf": 0.39}}, "Si_O_Si_bridges": 43, "oxygens_on_one_Si": 10, "O_O_bonds": 0}, "HSE06_on_that_structure": {"slab_gap_eV": 4.944}, "structure_from_the_learned_potentials": {"cell_angstrom": [10.5, 10.5, 29.0], "elements": "O O Si O Si O Si O O O O Si O Si O O Si O O O O O O Si O O O O Si O O O Si Si Si O O Si O O Si O Si O O Si Si O O Si O Si Si O Si Si O O O O O O O O O O O Si O O Si Si O O Hf Hf O O O Hf Hf O O O O Hf Hf O Hf O Hf Hf O O O O O O O Hf Hf O O O O O O O O O Hf Hf O O O Hf Hf O O Hf O Hf O O O O Hf O Hf Hf O Hf Hf O O O O O Hf O Hf O O O La O O Gd Gd O Gd Gd O O O O La O La La O O O O", "tags": "00001100111011010101000000110000100001011011001110101111010001100100101011122122111212212221211121221111211112211212122221222111222112221212122111111111111111111111", "positions_angstrom": [[2.664, 7.051, 7.324], [5.564, 3.476, 7.796], [6.219, 0.589, 6.826], [2.446, 10.055, 8.736], [2.284, 3.954, 13.59], [8.408, 10.238, 10.017], [6.163, 3.412, 6.295], [1.375, 8.033, 5.291], [4.652, 9.9, 12.675], [6.676, 6.461, 9.794], [9.721, 9.124, 12.224], [8.824, 4.387, 7.113], [1.53, 5.212, 14.241], [6.015, 9.904, 11.774], [7.292, 1.156, 7.938], [1.316, 5.445, 10.759], [5.41, 6.345, 5.802], [3.646, 6.904, 9.791], [6.736, 7.254, 5.492], [0.388, 10.13, 10.067], [0.376, 8.959, 7.543], [8.032, 5.595, 7.793], [9.531, 3.603, 8.353], [0.558, 3.048, 8.375], [3.46, 4.846, 8.374], [6.916, 9.828, 6.091], [8.306, 2.906, 13.065], [5.948, 0.171, 10.288], [0.179, 8.973, 5.944], [4.008, 6.889, 5.108], [3.392, 2.081, 8.396], [5.607, 4.732, 5.478], [0.81, 3.9, 11.091], [7.649, 8.38, 6.283], [3.836, 6.4, 8.251], [9.908, 4.815, 5.973], [5.872, 1.86, 5.829], [9.647, 10.271, 11.078], [5.21, 6.528, 7.4], [1.233, 7.768, 9.667], [8.813, 2.559, 11.57], [7.77, 8.082, 7.894], [4.751, 4.293, 11.764], [9.141, 6.971, 9.95], [9.162, 8.438, 5.646], [3.307, 0.58, 7.773], [7.98, 6.804, 8.862], [9.781, 1.272, 11.703], [9.675, 3.939, 11.18], [0.934, 4.253, 5.867], [1.292, 3.26, 12.471], [4.21, 3.451, 8.659], [7.302, 0.85, 9.605], [6.275, 8.246, 11.695], [1.087, 9.228, 8.959], [6.57, 6.69, 11.374], [0.987, 2.714, 5.246], [4.584, 3.622, 10.289], [1.383, 4.032, 7.396], [1.86, 5.415, 5.234], [4.829, 0.07, 7.522], [1.203, 2.978, 9.834], [7.707, 2.24, 10.408], [2.594, 0.757, 6.318], [7.766, 3.491, 6.314], [8.761, 4.977, 15.191], [0.278, 0.039, 5.438], [2.464, 6.873, 5.704], [3.384, 4.588, 12.553], [0.528, 1.597, 7.627], [2.207, 6.862, 10.563], [1.073, 1.298, 6.097], [6.557, 6.948, 16.029], [2.438, 4.705, 17.836], [8.917, 5.337, 19.686], [2.386, 8.822, 23.472], [0.916, 8.825, 22.078], [6.733, 3.291, 15.347], [8.886, 8.833, 21.871], [2.388, 1.82, 23.471], [8.837, 8.758, 19.643], [9.92, 1.873, 18.295], [7.546, 3.595, 20.063], [1.24, 0.073, 23.892], [2.964, 2.866, 14.549], [2.387, 5.318, 23.469], [10.304, 3.571, 22.356], [3.608, 7.146, 15.499], [7.641, 5.323, 23.456], [3.685, 7.07, 23.842], [5.05, 7.072, 22.366], [3.55, 2.052, 19.814], [3.684, 0.071, 23.847], [4.725, 0.535, 16.003], [0.543, 3.418, 16.509], [7.536, 10.378, 19.572], [8.887, 1.822, 21.874], [7.316, 2.005, 18.044], [0.919, 5.32, 22.073], [5.048, 0.072, 22.368], [4.767, 7.055, 17.075], [9.689, 9.329, 17.896], [4.607, 0.173, 20.035], [3.107, 7.106, 18.468], [3.633, 8.826, 21.886], [10.269, 5.332, 18.183], [10.056, 0.082, 20.223], [7.849, 4.633, 17.761], [5.081, 8.771, 18.056], [6.162, 8.823, 22.072], [5.051, 3.571, 22.365], [0.883, 3.544, 18.57], [2.336, 3.694, 20.09], [6.164, 1.82, 22.079], [5.084, 5.307, 18.11], [10.306, 7.072, 22.354], [3.787, 8.697, 19.685], [8.937, 7.075, 23.824], [6.494, 0.07, 23.89], [7.639, 8.823, 23.457], [8.89, 5.324, 21.871], [7.367, 4.41, 13.879], [1.24, 3.572, 23.892], [8.936, 0.075, 23.834], [3.636, 1.819, 21.885], [2.068, 9.546, 19.301], [0.698, 0.091, 18.417], [4.661, 2.231, 18.108], [7.642, 1.821, 23.462], [10.302, 0.075, 22.359], [3.684, 3.568, 23.841], [8.311, 6.364, 16.722], [8.546, 1.703, 19.769], [6.164, 5.323, 22.071], [6.495, 3.576, 23.887], [1.243, 7.069, 23.887], [7.995, 7.112, 18.69], [8.935, 3.574, 23.827], [3.55, 5.356, 19.544], [3.636, 5.318, 21.885], [6.213, 3.647, 18.564], [0.918, 1.823, 22.077], [6.496, 7.074, 23.885], [9.928, 7.09, 20.307], [9.763, 9.67, 15.473], [7.162, 0.094, 12.649], [1.144, 0.172, 16.398], [5.867, 0.315, 17.961], [2.862, 1.684, 16.309], [4.871, 3.651, 20.201], [1.13, 5.654, 16.302], [8.809, 2.822, 16.422], [9.901, 7.319, 15.928], [5.209, 5.912, 11.817], [7.681, 6.083, 12.419], [4.702, 6.985, 20.345], [9.963, 6.907, 11.98], [10.087, 3.631, 20.21], [6.096, 1.287, 14.293], [4.043, 7.722, 13.363], [5.782, 3.55, 12.73], [2.223, 7.454, 12.051], [8.253, 0.777, 15.608], [2.057, 1.715, 18.467]]}, "structure_after_r2SCAN": {"cell_angstrom": [10.5, 10.5, 29.0], "elements": "O O Si O Si O Si O O O O Si O Si O O Si O O O O O O Si O O O O Si O O O Si Si Si O O Si O O Si O Si O O Si Si O O Si O Si Si O Si Si O O O O O O O O O O O Si O O Si Si O O Hf Hf O O O Hf Hf O O O O Hf Hf O Hf O Hf Hf O O O O O O O Hf Hf O O O O O O O O O Hf Hf O O O Hf Hf O O Hf O Hf O O O O Hf O Hf Hf O Hf Hf O O O O O Hf O Hf O O O La O O Gd Gd O Gd Gd O O O O La O La La O O O O", "tags": "00001100111011010101000000110000100001011011001110101111010001100100101011122122111212212221211121221111211112211212122221222111222112221212122111111111111111111111", "positions_angstrom": [[2.664, 7.051, 7.324], [5.564, 3.476, 7.796], [6.219, 0.589, 6.826], [2.446, 10.055, 8.736], [2.027, 4.449, 13.384], [8.402, 10.331, 10.043], [6.163, 3.412, 6.295], [1.375, 8.033, 5.291], [4.566, 10.13, 12.526], [6.615, 6.5, 9.725], [9.718, 9.319, 12.318], [8.824, 4.387, 7.113], [1.042, 5.684, 13.736], [5.962, 10.034, 11.691], [7.292, 1.156, 7.938], [1.177, 5.527, 10.659], [5.41, 6.345, 5.802], [3.592, 6.899, 9.791], [6.736, 7.254, 5.492], [0.374, 10.212, 10.092], [0.376, 8.959, 7.543], [8.032, 5.595, 7.793], [9.531, 3.603, 8.353], [0.558, 3.048, 8.375], [3.46, 4.846, 8.374], [6.916, 9.828, 6.091], [8.058, 3.168, 12.981], [5.916, 0.285, 10.214], [0.179, 8.973, 5.944], [4.008, 6.889, 5.108], [3.392, 2.081, 8.396], [5.607, 4.732, 5.478], [0.693, 3.994, 11.015], [7.649, 8.38, 6.283], [3.836, 6.4, 8.251], [9.908, 4.815, 5.973], [5.872, 1.86, 5.829], [9.632, 10.396, 11.11], [5.21, 6.528, 7.4], [1.188, 7.819, 9.587], [8.69, 2.697, 11.562], [7.77, 8.082, 7.894], [4.558, 4.449, 11.672], [9.091, 7.023, 10.004], [9.162, 8.438, 5.646], [3.307, 0.58, 7.773], [7.991, 6.811, 8.875], [9.671, 1.41, 11.758], [9.572, 4.026, 11.115], [0.934, 4.253, 5.867], [1.202, 3.41, 12.42], [4.21, 3.451, 8.659], [7.298, 0.924, 9.586], [6.099, 8.381, 11.544], [1.05, 9.292, 8.966], [6.515, 6.848, 11.277], [0.987, 2.714, 5.246], [4.514, 3.663, 10.267], [1.383, 4.032, 7.396], [1.86, 5.415, 5.234], [4.829, 0.07, 7.522], [1.162, 2.999, 9.846], [7.639, 2.332, 10.368], [2.594, 0.757, 6.318], [7.766, 3.491, 6.314], [8.379, 5.372, 14.877], [0.278, 0.039, 5.438], [2.464, 6.873, 5.704], [3.161, 4.953, 12.291], [0.528, 1.597, 7.627], [2.109, 6.908, 10.505], [1.073, 1.298, 6.097], [6.047, 7.32, 15.541], [2.03, 5.225, 17.51], [8.46, 5.878, 19.228], [1.902, 9.384, 23.015], [0.432, 9.387, 21.622], [6.338, 3.71, 15.16], [8.403, 9.395, 21.415], [1.904, 2.382, 23.015], [8.408, 9.292, 19.19], [9.513, 2.418, 17.914], [7.086, 4.156, 19.645], [0.757, 0.635, 23.436], [2.802, 3.725, 14.558], [1.903, 5.88, 23.013], [9.82, 4.133, 21.9], [3.064, 7.465, 15.224], [7.157, 5.886, 22.999], [3.201, 7.633, 23.385], [4.566, 7.634, 21.91], [3.104, 2.592, 19.392], [3.2, 0.633, 23.39], [4.329, 0.949, 15.615], [0.214, 3.952, 16.129], [7.13, 10.914, 19.178], [8.403, 2.384, 21.417], [6.913, 2.533, 17.692], [0.435, 5.883, 21.616], [4.564, 0.634, 21.912], [4.31, 7.516, 16.751], [9.296, 9.801, 17.466], [4.138, 0.707, 19.605], [2.66, 7.61, 18.073], [3.149, 9.388, 21.429], [9.831, 5.874, 17.73], [9.626, 0.623, 19.774], [7.405, 5.199, 17.377], [4.65, 9.242, 17.669], [5.679, 9.386, 21.616], [4.567, 4.133, 21.909], [0.464, 4.082, 18.184], [1.88, 4.209, 19.72], [5.681, 2.382, 21.623], [4.655, 5.822, 17.747], [9.822, 7.635, 21.898], [3.32, 9.23, 19.254], [8.454, 7.638, 23.368], [6.01, 0.632, 23.434], [7.156, 9.386, 23.001], [8.407, 5.886, 21.414], [6.992, 4.715, 13.644], [0.756, 4.134, 23.436], [8.452, 0.637, 23.378], [3.153, 2.381, 21.429], [1.638, 10.072, 18.767], [0.232, 0.617, 17.95], [4.225, 2.735, 17.694], [7.158, 2.383, 23.005], [9.818, 0.637, 21.902], [3.201, 4.13, 23.385], [7.864, 6.861, 16.266], [8.118, 2.245, 19.359], [5.681, 5.886, 21.615], [6.012, 4.138, 23.43], [0.759, 7.632, 23.431], [7.562, 7.687, 18.171], [8.451, 4.136, 23.37], [3.112, 5.869, 19.183], [3.153, 5.88, 21.429], [5.792, 4.169, 18.128], [0.435, 2.386, 21.62], [6.012, 7.636, 23.429], [9.446, 7.626, 19.854], [9.39, 10.129, 14.897], [7.121, 0.142, 12.61], [0.688, 0.741, 15.948], [5.467, 0.801, 17.59], [2.513, 2.177, 15.988], [4.412, 4.183, 19.76], [0.811, 6.19, 15.94], [8.466, 3.245, 16.047], [9.419, 7.794, 15.332], [5.238, 5.979, 11.84], [7.632, 6.342, 12.34], [4.254, 7.529, 19.906], [9.928, 6.998, 12.176], [9.618, 4.203, 19.768], [5.834, 1.565, 14.034], [3.948, 7.992, 13.219], [5.462, 3.598, 12.661], [2.132, 7.591, 11.952], [7.818, 1.161, 15.335], [1.598, 2.24, 18.101]]}, "run_times": ["melt and quench of 2 cells with the learned potential PET-MAD, 64 runs (164 atoms): 2,233 to 5,214 s each on 4 vCPUs (AMD EPYC, Intel Xeon).", "r²SCAN relaxation in VASP, 128 runs (164 atoms): 1,324 to 6,794 s each on 16 vCPUs (AMD EPYC, Intel Xeon).", "HSE06 single point in VASP, 4 runs (164 atoms): 1,535 to 2,508 s each on 16 vCPUs (AMD EPYC)."]}